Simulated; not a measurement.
{"material": "amorphous Fe₆₀Co₂₄P₁₆", "nominal_atomic_percent": {"Co": 24.0, "Fe": 60.0, "P": 16.0}, "how_its_cells_were_made": "The learned potential PET-OMat-S 1.0 cooled 4 melts of about 100 atoms (starting temperature 1600 to 1700 K) at 18 to 19 K/ps, with its pressure corrected to DFT's, to 45% of their starting temperature, and then to 300 K in a few ps. VASP, in r²SCAN at one k-point, with collinear spin from a ferromagnetic start, then relaxed each glass's atoms and volume at 0 K. So fast a quench leaves more disorder than a real glass has, and the composition may really crystallise or unmix.", "cell": "Number 4 of 4. One cell's values scatter about the glass's.", "atoms_in_the_cell": {"Co": 24, "Fe": 60, "P": 16}, "structure": {"method": "A learned potential's quench, relaxed in r²SCAN by VASP.", "cubic_cell_side_angstrom": 10.527, "positions_angstrom": {"Co": [[9.14, 7.64, 1.09], [9.04, 2.19, 4.56], [8.58, 6.11, 9.7], [0.66, 4.48, 7.87], [5.5, 6.74, 3.35], [8.3, 8.78, 5.38], [1.59, 9.3, 2.62], [9.44, 4.72, 5.52], [1.51, 10.35, 9.42], [7.45, 3.92, 10.22], [3.34, 8.58, 8.5], [4.66, 2.59, 2.25], [0.81, 6.99, 1.75], [8.57, 1.51, 0.06], [8.35, 0.7, 2.55], [3.3, 1.78, 6.57], [6.92, 2.48, 3.47], [7.92, 10.34, 8.86], [3.93, 4.85, 2.49], [2.21, 4.01, 9.86], [3.88, 10.02, 0.23], [0.65, 1.98, 0.29], [4.65, 7.74, 10.44], [4.91, 9.33, 3.82]], "Fe": [[3.48, 7.69, 2.35], [7.29, 3.04, 6.0], [4.89, 1.61, 4.54], [5.81, 5.65, 6.52], [7.85, 2.32, 8.48], [1.59, 7.29, 3.97], [7.66, 9.76, 0.75], [8.99, 5.25, 1.34], [7.3, 8.86, 3.12], [1.99, 8.26, 0.15], [4.46, 9.9, 6.28], [1.83, 7.75, 6.36], [9.55, 8.61, 9.5], [9.86, 3.62, 9.73], [10.07, 10.15, 0.86], [5.49, 7.77, 7.84], [5.59, 9.77, 9.08], [7.93, 6.45, 3.65], [0.55, 3.29, 4.08], [10.02, 0.95, 8.71], [2.32, 1.01, 4.54], [5.88, 3.79, 8.26], [9.81, 8.62, 3.05], [10.06, 7.25, 5.34], [2.09, 6.28, 8.5], [5.96, 0.52, 2.31], [5.74, 1.55, 9.97], [1.32, 5.39, 5.64], [2.21, 2.62, 2.34], [3.67, 0.51, 8.56], [0.29, 1.09, 5.89], [0.32, 0.92, 2.95], [3.23, 4.33, 7.26], [1.98, 10.14, 6.92], [0.83, 4.37, 1.31], [6.09, 7.84, 5.32], [6.97, 7.05, 1.42], [7.9, 7.63, 7.63], [9.55, 2.84, 1.96], [3.69, 6.09, 4.76], [6.62, 4.59, 2.03], [10.04, 9.26, 7.11], [5.86, 1.27, 7.24], [3.17, 3.51, 4.61], [8.27, 4.73, 7.75], [2.75, 5.93, 0.58], [9.73, 2.87, 7.05], [4.88, 3.79, 0.2], [0.61, 9.45, 4.89], [3.19, 1.81, 0.17], [4.37, 5.73, 9.09], [6.78, 0.19, 4.84], [10.26, 5.7, 3.39], [10.2, 6.59, 7.65], [3.51, 0.32, 2.56], [8.44, 0.73, 6.66], [5.57, 4.31, 4.18], [0.33, 6.09, 10.09], [7.1, 7.99, 9.83], [1.57, 2.16, 8.4]], "P": [[8.38, 4.17, 3.57], [6.9, 2.4, 1.26], [3.72, 6.65, 6.96], [7.99, 6.28, 5.91], [9.2, 10.53, 4.46], [6.6, 5.91, 8.8], [2.88, 9.09, 4.6], [6.73, 9.58, 6.95], [3.94, 2.79, 8.78], [5.46, 8.94, 1.59], [5.07, 5.89, 0.98], [1.95, 5.1, 3.27], [1.77, 0.24, 1.06], [4.97, 3.31, 6.17], [1.48, 3.07, 6.18], [1.08, 8.33, 8.48]]}}, "density": {"method": "The volume that VASP's r²SCAN gave after the learned potential's quench.", "known_error": "Against 31 measured amorphous metals it was 3% high on average, and its root-mean-square error in a change was 9%.", "g_per_cm3": 7.49}}